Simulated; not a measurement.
{"formula": "Ag2WO4", "space_group": "Fd-3m", "property": "relaxed structure and ground state", "method": {"name": "r²SCAN+D3", "program": "dft", "in_general": "The crystal is relaxed with density functional theory in a plane-wave PAW code, using r²SCAN+D3, with spin. That is r²SCAN, a meta-GGA functional, with the D3(BJ) correction for dispersion forces. DFT starts from a learned potential's guess (PET-MAD or PET-OMat) where that lies near the starting structure, and from the starting structure too where the guess goes far. A few collinear magnetic orders are tried wherever a moment survives, and the relaxation keeps the starting symmetry unless such an order lowers it. All this is at 0 K, for perfectly ordered crystals, without zero-point energy, spin–orbit coupling or a Hubbard U. D3 adds an attraction between pairs of atoms, whose strength goes by their elements and their numbers of neighbours. It is used with Becke–Johnson damping and without its three-body term. D4 has one, but its pair terms differ too, since they depend on charges and have other fitted numbers. In the binding between layers, chains or molecules, that difference outweighed the triples in about half of 38 crystals that we compared. For some elements the pairs' strength can change abruptly with the number of neighbours, which put steps of up to 75 meV per atom in the energies of their measured crystals as we scaled the cells. Such steps turned up with Cr, Mn, Fe, Co, Ni, Ge, Mo, Tc, Ru, Pd, In, Sn, W, Re, Tl and Pb, though seldom with some of them."}, "notes": ["The dispersion term of r²SCAN+D3 can change abruptly with an atom's number of neighbours. As we scaled measured crystals' cells, this put steps of up to 8 meV per atom in the energies of some with W. We didn't check this crystal or its elements' references for such a step. One could make its cell and energy wrong."], "caution": "Some of these results are doubtful; see the notes after them.", "structure": {"origin_choice": 2, "cell": {"a": 9.296}, "sites": [["Ag", "16c", 0, 0, 0], ["W", "8b", 0.375, 0.375, 0.375], ["O", "32e", 0.2642, 0.2642, 0.2642]], "relaxed_in": "r²SCAN+D3", "starting_structure": "a calculated one from the Open Quantum Materials Database", "before_relaxation": {"space_group": "Fd-3m", "origin_choice": 2, "cell": {"a": 9.34}, "sites": [["Ag", "16c", 0, 0, 0], ["W", "8b", 0.375, 0.375, 0.375], ["O", "32e", 0.2635, 0.2635, 0.2635]]}}, "values": {"volume_Å3_per_atom": 14.35, "density_g_per_cm3": 7.66, "formation_energy_eV_per_atom": -1.387, "band_gap_eV": 2.11, "least_direct_gap_eV": 2.11, "magnetic_order": "none"}, "notes_on_the_results": {"notes": ["Relaxed Ag₂WO₄: space group Fd-3m, 14 atoms in the primitive cell, 14.35 Å³ per atom, 7.66 g/cm³", "Neighbours: Ag has 6 O at 2.46 Å [AgO₆ octahedron, angles 84 to 96°]. W has 4 O at 1.78 Å [WO₄ tetrahedron]. O has 1 W at 1.78 Å and 3 Ag at 2.46 Å. The shortest Ag–Ag distance is 3.29 Å and Ag–W 3.85 Å.", "Formation energy: −1.387 eV per atom, from fcc Ag (space group Fm-3m), bcc W (space group Im-3m) and O₂ molecules.", "D3's coefficients for W aren't steady in this crystal. As its lengths go from 85% to 102%, their change moves D3's energy by 15.9 meV per atom, by the program s-dftd3. In our tests of HSE06+D3, crystals in which it moved by over 8 meV per atom typically came out 2% larger in volume than in r²SCAN+rVV10, and others 3% smaller. So this cell and its energy may be false.", "Magnetism: no moments survive from a start with parallel spins.", "Band gap (r²SCAN+D3): 2.11 eV, direct, at Γ."], "on_the_method": {"caveats": ["D3's coefficients for W aren't steady in this crystal. As its lengths go from 85% to 102%, their change moves D3's energy by 15.9 meV per atom, by the program s-dftd3. In our tests of HSE06+D3, crystals in which it moved by over 8 meV per atom typically came out 2% larger in volume than in r²SCAN+rVV10, and others 3% smaller. So this cell and its energy may be false.", "D3's coefficients change steeply with this crystal's size, which may have given it a false cell, energy, modulus or magnetic order."]}}, "run_times": {"this_calculation": ["The learned potential PET-MAD, first guess at the structure, which DFT may not use (14 atoms): 17 s on 4 vCPUs (AMD EPYC).", "r²SCAN+D3 single point, 2 runs (14 atoms): 6 s (6×6×6 k-mesh) and 15 s (4×4×4 k-mesh, spin-polarised) on 4 vCPUs (AMD EPYC).", "r²SCAN+D3 relaxation (14 atoms, 4×4×4 k-mesh, 5 steps): 7 s on 4 vCPUs (AMD EPYC).", "r²SCAN+D3 single point with band energies, 2 runs (14 atoms, 4×4×4 k-mesh): 5 s (bands at 2 k-points) and 7 s (bands at 32 k-points) on 4 vCPUs (AMD EPYC).", "s-dftd3, D3 dispersion energies at several volumes (14 atoms): 2 s on 4 vCPUs (AMD EPYC).", "Together these used 3.9 vCPU-minutes."]}}